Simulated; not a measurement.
{"property": "adsorption energy beyond DFT", "adsorbate": "NH3", "adsorbate_name": "ammonia", "adsorbate_formula": "H3N", "surface": "bare β-Ga₂O₃(010)", "series": ["Adsorption of the hydrides of C, N, O and F on bare β-Ga₂O₃(010), changing the element", "Adsorption of the hydrides of group 15 on bare β-Ga₂O₃(010), changing the element", "Adsorption of NHx on bare β-Ga₂O₃(010), changing the number of H", "Adsorption of NH3 on bare oxides, changing the oxide", "Adsorption of NH3 on β-Ga₂O₃(010), changing how the surface is ended"], "definition": "The energy of the slab with one adsorbate, less those of the relaxed clean slab and the free adsorbate, so that a negative one means binding. It has no zero-point, thermal or spin–orbit term.", "slab": "The slab was cut from the bulk crystal, with 6 planes, of which the lowest 2 are held. Its back is bare and relaxed. Its cell has 48 Ga and 72 O, and one adsorbate on one side, which is 0.73 per nm².", "structures": "A value beyond DFT is from single points on r²SCAN+rVV10's lattice and structures, and not at its own minimum. The structure with the adsorbate is the lowest found in which it stays whole, from poses that learned potentials proposed. Its N is bonded to 1 Ga of the surface. It donates 1 hydrogen bond.", "methods": {"RPA": "Exact exchange and the RPA's correlation on PBEsol's orbitals, with PAW, cutoffs of 570 eV for the orbitals and 200 eV for the response, and the DFT code's own corrections for that cutoff and for the mesh. It takes the whole slab, without spin, in a cell 22 Å high, with the Γ point, and the free adsorbate in a box. rSE adds renormalised single excitations.", "the functionals": "Plane-wave PAW DFT, with a dipole correction and Gaussian smearing of 0.01 eV, extrapolated to none. r²SCAN+rVV10 relaxed the slabs at a cutoff of 570 eV with the Γ point. rev-vdW-DF2, RPBE-D3, HSE06-D3 and ωB97M-V are self-consistent single points on those structures, at 510 eV (570 for ωB97M-V). D3 is the dftd3 library's, with zero damping for RPBE and Becke–Johnson damping for HSE06. The free adsorbate is in a box, at Γ. The DFT code's cutoffs are the middle of a smooth edge, and its single points have its search for lower electronic states. The slab's runs have no spin, and that with the adsorbate was tested for a magnetic state."}, "known_errors": {"beyond DFT": "Against 25 measured energies of small molecules on bare MgO, TiO₂ and ZnO, RPA+rSE erred by 0.15 eV (24%) on average, nearly all by binding too strongly, which met our marks; RPA erred by 0.09 eV (15%) on average, which met our marks; r²SCAN+rVV10 erred by 0.12 eV (20%) in the same cases. In 76 adsorptions on covalent faces, mostly weak ones (with a median of 0.4 eV), correcting a cluster to CCSD(T) moved RPA+rSE by 0.03 eV (6%) on average, and the RPA alone lay 0.09 eV (17%) from the result. In tests of convergence alone, a finer mesh or a higher response cutoff moved the RPA by 0.01 eV (1%) on average.", "the functionals": "Against 25 measured energies of small molecules on bare MgO, TiO₂ and ZnO, r²SCAN+rVV10 passed our check. It missed them by 0.12 eV on average (20% of their mean), always binding too strongly, and changes between like cases by 0.08 eV (23%). The other methods' errors in the energies were 9% in rev-vdW-DF2, 17% in RPBE-D3, 24% in HSE06-D3 and 19% in ωB97M-V. In 76 adsorptions of molecules on silicon and, less often, its oxide and nitride, mostly weak ones, the mean differences from our values corrected to CCSD(T) were 8% (0.05 eV) for r²SCAN+rVV10, 10% for rev-vdW-DF2, 12% for ωB97M-V, 15% for RPBE-D3 and 17% for HSE06-D3. In 70 random cases, two searches that were at least as thorough as this one differed by over 0.05 eV in five (by up to 1.2 eV, or about 50%), and in a sixth only one of them found a minimum with the molecule whole. So a lower structure is missed in a few per cent or more. In 25 cases, 1.3 to 2 times the area moved the energy by 0.02 eV on average (1%), and 0.19 at most. In 27 cases on nine crystalline faces, a slab half as thick again moved it by 0.01 eV on average (1%) and 0.08 at most, but on rutile TiO₂(110) the thickness moved it by up to 0.3 eV (12%)."}, "notes": ["The energies here count from a higher, metastable form."], "adsorption_energy_eV": {"RPA+rSE": -1.9, "RPA": -1.84, "r²SCAN+rVV10": -2.01, "rev-vdW-DF2": -1.82, "RPBE-D3": -1.67, "HSE06-D3": -1.96, "ωB97M-V": -1.96}, "agreement": "All the methods agree on the sign.", "parts_of_RPA+rSE_eV": {"without_correlation": -1.45, "RPA_correlation": -0.39, "single_excitations": -0.06}, "structure": {"about": "In Å, from the slab's nearest atom, with z along the outward normal.", "cell_ang": [[11.595, 0.0, 0.0], [-2.913, 11.854, 0.0], [0.0, 0.0, 25.0]], "adsorbate": ["N -1.35 1.92 1.47", "H -0.91 1.04 1.15", "H -0.79 2.32 2.22", "H -2.27 1.72 1.84"], "nearest_atoms_of_the_slab": ["O 0.00 0.00 0.00", "Ga -1.26 3.13 -0.12", "O -2.63 -0.38 0.02", "Ga -1.11 0.06 -1.53", "O -1.34 1.97 -1.58", "O 0.32 3.92 -0.03", "Ga 1.63 0.43 -0.43", "O -2.75 4.20 -0.10", "Ga -4.19 0.39 -0.44", "O -4.02 1.83 -1.58", "O 1.75 1.85 -1.58"]}, "run_times": ["the RPA on PBEsol's orbitals, in the DFT code, 2 runs (120 to 124 atoms): 61 to 71 s each on one H200.", "the RPA on PBEsol's orbitals, for the free adsorbate, in the DFT code (4 atoms): 13 s on one H100."]}